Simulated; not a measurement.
{"formula": "CeAc2UO8", "space_group": "P2/m", "property": "band gap", "method": {"name": "HSE06, without phonons or spin–orbit coupling, but for the values that name the coupling", "program": "dft", "known_error": "In our three tests on gaps that end in an empty f level, HSE06 without spin–orbit coupling lay 0 to 1.1 eV above the measured optical gap."}, "notes": ["HSE06's band edges were sought on its k-mesh, at points where the ground state's bands lie at or near their edges, and where its own levels pointed to a narrower gap. So a place that symmetry doesn't fix is usually taken from those bands, and is only rough.", "The change that spin–orbit coupling makes to the gap is from HSE06 made self-consistent with it.", "Coordinates of k are in the reciprocal axes of the conventional cell."], "structure": {"cell": {"a": 4.013, "b": 7.806, "c": 5.765, "beta": 94.57}, "sites": [["Ce", "1a", 0, 0, 0], ["Ac", "2l", 0.5, 0.2523, 0.5], ["U", "1b", 0, 0.5, 0], ["O", "2m", 0.4569, 0, 0.231], ["O", "2n", 0.4404, 0.5, 0.2116], ["O", "4o", 0.0369, 0.2731, 0.7795]], "relaxed_in": "r²SCAN", "starting_structure": "a calculated one from the Alexandria database"}, "values": {"band_gap_eV": 3.09, "gap_type": "indirect", "valence_top_at": "Γ", "conduction_bottom_at": "zone-boundary point k = (0.5, 0, −0.5)", "least_direct_gap_eV": 3.33, "least_direct_gap_at": "near k = (0.39, 0.17, 0.41)", "band_gap_with_spin_orbit_eV": 2.96, "least_direct_gap_with_spin_orbit_eV": 3.14}, "ground_state": {"method": "r²SCAN", "program": "dft", "energy_above_hull_meV_per_atom": 39, "band_gap_eV": 1.81, "band_gap_with_spin_orbit_eV": 1.69, "magnetic_order": "none"}, "run_times": {"this_property": ["HSE06 single point with band energies, 2 runs (12 atoms): 54 s (24 k-points, bands at 2 k-points) and 7.7 min (72 k-points, bands at 6 k-points) on 16 vCPUs (Intel Xeon).", "HSE06+SOC single point with band energies (12 atoms, 24 k-points, bands at 2 k-points): 7.9 min on 32 vCPUs (Intel Xeon).", "Together these used 6.5 vCPU-hours."]}}